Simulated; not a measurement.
{"formula": "PmAsO4", "space_group": "I4_1/amd", "property": "relaxed structure and formation energy", "method": {"name": "r²SCAN", "program": "our DFT code", "known_error": "On compounds of trivalent lanthanides with 4f in the core in our tests, it missed measured volumes by 1.5% and five formation enthalpies by 0.1 eV per atom on average. Its competing phases and elements may have used any of our builds. Put on one zero, their energies agreed within 0.13 meV per atom in nine of ten, but about one magnetic run in fifty ended in another state."}, "notes": ["A learned potential took the relaxation's first steps, and DFT finished it. No distortion of lower symmetry was looked for, except any that an order of spins or orbitals brings, so the crystal may be unstable against one.", "The hull is built from a list of measured and predicted phases of these elements, in the same method. Most of those were relaxed by a learned potential and then loosely by DFT, which in a few left the potential's cell as it was.", "The density takes Pm's mass number as 145.", "The formation energy is relative to double hcp Pm, black As (not its usual form) and O₂ molecules.", "Pm is calculated as trivalent, with its 4f electrons held in the core, so their moment and levels are left out. Its PAW file is pslibrary's, regenerated with an added f projector that was set by agreement with VASP.", "Holding 4f in the core leaves false steps in formation energy from one lanthanide to the next. In our tests against measurement, and relative to La₂O₃, the sesquioxides in plain r²SCAN are bound too weakly by 0.4 eV for each Pr, 0.25 for Nd and 0.1 for Sm, and too strongly by up to 0.1 for Tb to Er and 0.2 for Tm. Gd's and Lu's, with 4f in the valence, are 0.15 and 0.2 too weak on that scale. The steps are smaller in alloys. The energy above the hull mostly cancels these steps. A frozen 4f shell overstates the lanthanides' contraction. In our r²SCAN tests against measured cells, insulators' volumes were typically 2% too large with Pr or Nd and 1 to 2% too small with Dy to Tm, against 0.5% too large with Y, La or Lu.", "Promethium has no stable isotope, so this crystal is radioactive.", "The gap in r²SCAN is usually too narrow, but the 4f levels that are left out, above all Pr's and Tb's, can really lie inside a wide gap, and make the real one narrower still."], "values": {"formation_energy_eV_per_atom": -2.586, "energy_above_hull_meV_per_atom": 0, "band_gap_eV": 4.86, "gap_is_direct": true, "least_direct_gap_eV": 4.86, "density_g_per_cm3": 5.59, "volume_Å3_per_atom": 14.05, "magnetic_order_without_4f_moments": "none", "dimensions_of_bonding": 3, "is_polar": false, "nearest_neighbours_Å": {"As–O": 1.69, "Pm–O": 2.39}, "neighbours": {"Pm": "8 O (4 at 2.39 and 4 at 2.49 Å) [distorted PmO₈ triangular dodecahedron]", "As": "4 O at 1.69 Å [AsO₄ tetrahedron, angles 100 to 114°]", "O": "1 As at 1.69 Å and 2 Pm at 2.39 and 2.49 Å"}, "shortest_distances_of_other_pairs_Å": {"Pm–Pm": 3.96}, "lowest_mixture_of_other_formulas": [{"formula": "As2O5", "space_group": "P2_12_12_1", "share_of_atoms": 0.583, "formation_energy_eV_per_atom": -1.209, "structure_is_from": "the Materials Project"}, {"formula": "Pm2O3", "space_group": "Ia-3", "share_of_atoms": 0.417, "formation_energy_eV_per_atom": -3.675, "structure_is_from": "the Materials Project"}], "energy_above_that_mixture_meV_per_atom": -349}, "structure": {"origin_choice": 2, "cell": {"a": 7.247, "c": 6.421}, "sites": [["Pm", "4a", 0, 0.75, 0.125], ["As", "4b", 0, 0.25, 0.375], ["O", "16h", 0, 0.0713, 0.2061]], "relaxed_in": "r²SCAN", "before_relaxation": {"source": "a guess, made by putting other elements into another crystal's structure, and relaxing or resizing it with learned potentials", "space_group": "I4_1/amd", "origin_choice": 2, "cell": {"a": 7.24, "c": 6.437}, "sites": [["Pm", "4a", 0, 0.75, 0.125], ["As", "4b", 0, 0.25, 0.375], ["O", "16h", 0, 0.0704, 0.2033]]}}, "notes_on_the_results": {"notes": ["Through its 8 O, Pm shares edges with 4 Pm and 2 As, and corners with 4 As. Through its 4 O, As shares edges with 2 Pm, and corners with 4 Pm.", "Another structure of this formula, one built by analogy with a form of NdAsO₄, in space group I4_1/a, lies 1 meV per atom below the crystal, which counts as a tie, and its volume is about 11% smaller.", "The relaxed crystal is itself among the listed phases, one built by analogy with a form of SmAsO₄.", "No moments survive from a start with parallel spins.", "The band gap is direct, at Γ."]}, "run_times": {"relaxation_and_ground_state": ["The learned potential PET-OMat, first guess at the structure, which DFT may not use (12 atoms): 10 s on 4 vCPUs (AMD EPYC).", "Our DFT code, r²SCAN single point, 2 runs (12 atoms): 10 s (4×4×4 k-mesh, spin-polarised) and 12 s (6×6×6 k-mesh) on 4 vCPUs (Intel Xeon).", "Our DFT code, r²SCAN relaxation (12 atoms, 4×4×4 k-mesh, 5 steps): 15 s on 4 vCPUs (Intel Xeon).", "Our DFT code, r²SCAN single point with band energies, 3 runs (12 atoms, 4×4×4 k-mesh): from 8 s (bands at 10 k-points) to 12 s (bands at 27 k-points) on 4 vCPUs (Intel Xeon), summing to 32 s.", "Together these used 5.3 vCPU-minutes."]}}